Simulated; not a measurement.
{"formula": "Cs2MgF4", "space_group": "I4/mmm", "property": "spin–orbit splittings at the band edges", "method": {"name": "r²SCAN with spin–orbit coupling", "program": "dft", "known_error": "In our tests on 11 semiconductors with no atom heavier than tellurium, r²SCAN's split-off energies were typically 5% under the measured ones (in Carrier and Wei, arXiv:cond-mat/0403409), while its gaps are usually too narrow, and its spin splittings have had only one test against measurement (Sakano et al., arXiv:1205.3005)."}, "notes": ["The bands, and so the gap, were made self-consistent with spin–orbit coupling, with no atom moved.", "The crystal has an inversion, which with time reversal keeps every level twofold, so no band's spins are split.", "Coordinates of k are in the reciprocal axes of the conventional cell.", "The remaining notes are on the crystal's structure and ground state.", "The gap of a halide in r²SCAN is typically 25 to 35% too narrow, by our tests."], "values": {"r²SCAN_gap_without_the_coupling_eV": 7.31, "r²SCAN_gap_with_the_coupling_eV": 7.3, "valence_top_at": "zone-boundary point k = (0.5, 0.5, 0)", "conduction_bottom_at": "Γ", "valence_spin_splitting_meV": 0, "valence_spin_splitting_coefficient_α_eV_Å": 0, "conduction_spin_splitting_meV": 0, "conduction_spin_splitting_coefficient_α_eV_Å": 0}, "structure": {"cell": {"a": 4.182, "c": 14.724}, "sites": [["Cs", "4e", 0, 0, 0.3498], ["Mg", "2a", 0, 0, 0], ["F", "4c", 0, 0.5, 0], ["F", "4e", 0, 0, 0.1338]], "relaxed_in": "r²SCAN", "starting_structure": "a calculated one, made by putting other elements into a structure from the Materials Project or the Crystallography Open Database and relaxing it with the learned potential PET-OMat"}, "ground_state": {"method": "r²SCAN", "program": "dft", "energy_above_hull_meV_per_atom": 3, "magnetic_order": "none"}, "notes_on_the_results": {"notes": ["Without the coupling, neither edge is a threefold level that lies clear of the other bands, so no split-off energy is given."]}, "run_times": {"this_property": ["r²SCAN+SOC single point with band energies (7 atoms, 64 k-points, with a search for the band edges over many further k-points): 8 s on 16 vCPUs (AMD EPYC)."]}}